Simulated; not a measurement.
{"formula": "AgIrS2", "space_group": "P2_1/m", "property": "Mössbauer parameters", "of": {"nucleus": "193Ir"}, "method": {"name": "r²SCAN", "program": "dft", "known_error": "These runs use's own PAW data, which differ from the ground state's."}, "notes": ["Spin–orbit coupling is left out, which can move the gradients at and beside Ir. In our tests it moved some heavy elements' by next to nothing, and Bi's in Bi₂Se₃ by over half.", "The remaining notes are on the crystal's structure and ground state.", "r²SCAN puts Cu's and Ag's filled d levels too high, so such a compound's gap is typically 0.6 to 1.1 eV too narrow, and can close."], "structure": {"cell": {"a": 6.188, "b": 3.571, "c": 7.393, "beta": 106.18}, "sites": [["Ag", "2e", 0.2234, 0.25, 0.0012], ["Ir", "2e", 0.7499, 0.25, 0.4969], ["S", "2e", 0.1352, 0.25, 0.6661], ["S", "2e", 0.3588, 0.25, 0.3362]], "relaxed_in": "r²SCAN", "starting_structure": "a calculated one from the Alexandria database"}, "values": {"sites": {"Ir": {"isomer_shift_mm_per_s": -0.48, "quadrupole_splitting_mm_per_s": 2.13, "Vzz_1e21_V_per_m2": 13.8, "asymmetry": 0.01, "Vzz_axis": "at 59° to its shortest bond (to S)"}}}, "ground_state": {"method": "r²SCAN", "program": "dft", "energy_above_hull_meV_per_atom": 0, "magnetic_order": "none"}, "notes_on_the_results": {"notes": ["The parameters are for atoms at rest. Velocities are for the γ ray of 73 keV. The splitting has the sign of eQVzz, for the ground level's tabulated quadrupole moment Q of +751 mb (Stone, IAEA, INDC(NDS)-0833, 2021).", "By Löwdin's projections in the DFT code, Ir's d orbitals hold 7.85 electrons, and dxy + dx²−y² − (dxz + dyz)/2 − dz² is −0.02, with z along the axis of Vzz. These counts move charge from anions to cations, so they compare only between sites with like neighbours, and to about 0.03 electron. A positive imbalance makes Vzz more positive, but uneven p orbitals, which aren't counted, often outweigh it.", "The isomer shift is against Ir metal, from the density at the nucleus by a straight line that is fitted to the measured shifts of 7 sites. So few sites make the known error itself unsure, and five of them are complex ions, which we calculated in salts of our own choice."]}, "run_times": {"this_property": ["r²SCAN single point with electric field gradients (8 atoms, 240 k-points): 22 s on 4 vCPUs (Intel Xeon).", "r²SCAN single point (8 atoms, 240 k-points): 17 s on 4 vCPUs (AMD EPYC).", "Together these used 2.6 vCPU-minutes."]}}